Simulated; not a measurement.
{"formula": "CaGe2VO6", "space_group": "C2/c", "property": "magnetic ordering temperature, exchange couplings and magnons", "method": {"name": "r²SCAN linear response, with a classical Monte Carlo", "program": "The DFT code and UppASD 6.0.2", "known_error": "On insulators it came within a fifth of the measured ordering temperature for 10 of 16 in our first test, but within a quarter for only 3 of 11 in a second, where it gave 0.5 to 5 times the measured one."}, "notes": ["The spins are turned slightly, with all the electrons free to relax, and the energy is mapped on E = −Σ J e·e over pairs of unit vectors, so a positive J favours parallel spins.", "The magnons are from linear spin-wave theory without anisotropy.", "The response is on a k-mesh of 72 points, with 412 empty bands and a smearing of 0.05 eV.", "The response leaves out the U with which the crystal was relaxed.", "The Curie–Weiss temperature is much rougher than an ordering temperature, and can have the wrong sign where couplings compete.", "A coupling's neighbours are the number of such pairs that an atom of its first site has, on average.", "With the same couplings, quantum spins S would have mean-field and Curie–Weiss temperatures (S + 1)/S times as large as these classical ones.", "The remaining notes are on the crystal's structure and ground state.", "In our tests on oxides, the gap in r²SCAN with a U missed measured ones by 0.5 eV on average, and was about as often too wide as too narrow.", "r²SCAN+U can choose the wrong magnetic order, or give one to a crystal that really has none."], "caution": "Some of these results are doubtful; see the notes after them.", "values": {"neel_temperature_K": 86, "mean_field_temperature_K": 340, "curie_weiss_temperature_K": -345, "model_keeps_the_order": true, "magnon_bandwidth_meV": 60, "fastest_magnon_speed_km_per_s": 24, "slowest_magnon_speed_km_per_s": 8.3, "mean_spins_with_what_they_induce_μB": {"V": 2.91}, "chief_couplings": [{"pair": "V–V", "distance_Å": 3.12, "neighbours": 2, "spins": "opposed", "J_meV": -42.9}, {"pair": "V–V", "distance_Å": 5.42, "neighbours": 2, "spins": "parallel", "J_meV": -0.6}, {"pair": "V–V", "distance_Å": 5.97, "neighbours": 2, "spins": "opposed", "J_meV": -1.2}]}, "structure": {"cell": {"a": 10.275, "b": 9.012, "c": 5.418, "beta": 104.23}, "sites": [["Ca", "4e", 0, 0.1965, 0.25], ["Ge", "8f", 0.2126, 0.0991, 0.7729], ["V", "4e", 0, 0.5854, 0.25], ["O", "8f", 0.1137, 0.4057, 0.1389], ["O", "8f", 0.134, 0.2604, 0.6514], ["O", "8f", 0.1415, 0.0333, 0.0239]], "relaxed_in": "r²SCAN+U (U = 1 eV on V)", "starting_structure": "a calculated one from the Materials Project"}, "ground_state": {"method": "r²SCAN+U", "program": "dft", "energy_above_hull_meV_per_atom": 62, "magnetic_order": "antiferromagnetic"}, "notes_on_the_results": {"notes": ["In this calculation it is an insulator, with a gap of 0.37 eV. That is judged on a k-mesh, between whose points so narrow a gap may close.", "All of one atom's couplings add up to: V +87.9 meV. In such a sum each counts as positive where it favours this order. The model fades them out between 7 and 14 Å, and each sum is of the faded ones, though the chief couplings are given whole. In the model, parallel spins lie 88 meV per spin above this order, with the structure held.", "In the model this order is stable against every small turn, so no spiral, canting or other order lies lower.", "The remaining notes are on the crystal's structure and ground state.", "The crystal's relaxation began in space group P2_1/c with 40 atoms in the primitive cell, and ended within 0.03 Å of the higher symmetry of space group C2/c."]}, "run_times": {"this_property": ["r²SCAN single point (40 atoms, 45 k-points, spin-polarised, light settings): 23 s on 16 vCPUs (AMD EPYC).", "r²SCAN single point with exchange couplings (40 atoms, 72 k-points, spin-polarised): 28 min on 16 vCPUs (AMD EPYC).", "UppASD, classical Heisenberg Monte Carlo temperature scan with the model's ground state and spin waves (4 spins and 188 couplings per cell, supercells of some thousands of spins): 38 s on 16 vCPUs (AMD EPYC).", "Together these used 7.8 vCPU-hours."]}}